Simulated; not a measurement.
{"formula": "C9H11NOS", "space_group": "P-1", "property": "electric field gradients and quadrupole couplings", "method": {"name": "r²SCAN+rVV10", "program": "dft", "known_error": "In our tests on 74 crystals, 83 quadrupole couplings of various elements lay typically 10% from the measured ones, and within 25% four times in five, though small ones can be far off."}, "notes": ["The gradients are for atoms at rest. Vzz is the tensor's principal value of largest size. A coupling is the size of eQVzz/h, for the isotope's tabulated quadrupole moment Q (Stone, IAEA, INDC(NDS)-0833, 2021). A site's number counts its element's sites in the structure's order.", "Our tests had no ²H, and no ¹⁴N in a molecule. Where water or a CH₃, NH₃ or NH₄ group turns, a measured coupling is an average, and can be far smaller.", "The remaining notes are on the crystal's structure and ground state.", "In a crystal of molecules, the gap in r²SCAN+rVV10 was typically 35 to 45% narrower than by G₀W₀ in our tests."], "structure": {"cell": {"a": 6.84, "b": 7.84, "c": 9.152, "alpha": 112.22, "beta": 102.69, "gamma": 99.05}, "sites": [["C", "2i", 0.0173, 0.0795, 0.2791], ["C", "2i", 0.0776, 0.3107, 0.6099], ["C", "2i", 0.1086, 0.7168, 0.5081], ["C", "2i", 0.1352, 0.8343, 0.6734], ["C", "2i", 0.1981, 0.1048, 0.3989], ["C", "2i", 0.2273, 0.2187, 0.5646], ["C", "2i", 0.2712, 0.6216, 0.4571], ["C", "2i", 0.2731, 0.5749, 0.8854], ["C", "2i", 0.3792, 0.2648, 0.0734], ["H", "2i", -0.0047, -0.0094, 0.1496], ["H", "2i", -0.0164, 0.4186, 0.8234], ["H", "2i", 0.2081, 0.4663, 0.3932], ["H", "2i", 0.2787, 0.8582, 0.7663], ["H", "2i", 0.3165, 0.0354, 0.3637], ["H", "2i", 0.2645, 0.3049, 0.1362], ["H", "2i", 0.3295, 0.6667, 0.3717], ["H", "2i", 0.3334, 0.2584, 0.9494], ["H", "2i", 0.365, 0.2363, 0.6596], ["H", "2i", 0.4027, 0.6543, 0.564], ["H", "2i", 0.3993, 0.1265, 0.0661], ["O", "2i", 0.4317, 0.5877, 0.8253], ["N", "2i", 0.1061, 0.4318, 0.7783], ["S", "2i", 0.2748, 0.7233, 0.0745]], "relaxed_in": "r²SCAN+rVV10", "starting_structure": "a measured one from the Crystallography Open Database"}, "values": {"sites": {"C1": {"Vzz_1e21_V_per_m2": 2.83, "asymmetry": 0.17}, "C2": {"Vzz_1e21_V_per_m2": -2.88, "asymmetry": 0.47}, "C3": {"Vzz_1e21_V_per_m2": 2.64, "asymmetry": 0.3}, "C4": {"Vzz_1e21_V_per_m2": 2.55, "asymmetry": 0.24}, "C5": {"Vzz_1e21_V_per_m2": 2.72, "asymmetry": 0.17}, "C6": {"Vzz_1e21_V_per_m2": 2.8, "asymmetry": 0.2}, "C7": {"Vzz_1e21_V_per_m2": 0.79, "asymmetry": 0.48}, "C8": {"Vzz_1e21_V_per_m2": -2.45, "asymmetry": 0.73}, "C9": {"Vzz_1e21_V_per_m2": 5.25, "asymmetry": 0.06}, "H1": {"Vzz_1e21_V_per_m2": 2.89, "asymmetry": 0.06, "isotope": "2H", "quadrupole_coupling_size_MHz": 0.2, "highest_NQR_line_MHz": 0.153}, "H2": {"Vzz_1e21_V_per_m2": 3.19, "asymmetry": 0.2, "isotope": "2H", "quadrupole_coupling_size_MHz": 0.22, "highest_NQR_line_MHz": 0.176}, "H3": {"Vzz_1e21_V_per_m2": 2.75, "asymmetry": 0.02, "isotope": "2H", "quadrupole_coupling_size_MHz": 0.19, "highest_NQR_line_MHz": 0.144}, "H4": {"Vzz_1e21_V_per_m2": 2.91, "asymmetry": 0.07, "isotope": "2H", "quadrupole_coupling_size_MHz": 0.201, "highest_NQR_line_MHz": 0.154}, "H5": {"Vzz_1e21_V_per_m2": 2.88, "asymmetry": 0.06, "isotope": "2H", "quadrupole_coupling_size_MHz": 0.199, "highest_NQR_line_MHz": 0.152}, "H6": {"Vzz_1e21_V_per_m2": 2.77, "asymmetry": 0.1, "isotope": "2H", "quadrupole_coupling_size_MHz": 0.191, "highest_NQR_line_MHz": 0.148}, "H7": {"Vzz_1e21_V_per_m2": 2.75, "asymmetry": 0.03, "isotope": "2H", "quadrupole_coupling_size_MHz": 0.19, "highest_NQR_line_MHz": 0.144}, "H8": {"Vzz_1e21_V_per_m2": 2.74, "asymmetry": 0.1, "isotope": "2H", "quadrupole_coupling_size_MHz": 0.189, "highest_NQR_line_MHz": 0.147}, "H9": {"Vzz_1e21_V_per_m2": 2.83, "asymmetry": 0.07, "isotope": "2H", "quadrupole_coupling_size_MHz": 0.195, "highest_NQR_line_MHz": 0.15}, "H10": {"Vzz_1e21_V_per_m2": 2.84, "asymmetry": 0.04, "isotope": "2H", "quadrupole_coupling_size_MHz": 0.196, "highest_NQR_line_MHz": 0.149}, "H11": {"Vzz_1e21_V_per_m2": 2.67, "asymmetry": 0.1, "isotope": "2H", "quadrupole_coupling_size_MHz": 0.185, "highest_NQR_line_MHz": 0.143}, "O": {"Vzz_1e21_V_per_m2": 16.7, "asymmetry": 0.4, "isotope": "17O", "quadrupole_coupling_size_MHz": 10.3, "highest_NQR_line_MHz": 3.0}, "N": {"Vzz_1e21_V_per_m2": -7.59, "asymmetry": 0.38, "Vzz_axis": "at 86° to the line to its nearest atom, an H", "isotope": "14N", "quadrupole_coupling_size_MHz": 3.75, "highest_NQR_line_MHz": 3.17}, "S": {"Vzz_1e21_V_per_m2": 20.3, "asymmetry": 0.72, "isotope": "33S", "quadrupole_coupling_size_MHz": 34.1, "highest_NQR_line_MHz": 18.4}}}, "ground_state": {"method": "r²SCAN+rVV10", "program": "dft", "energy_above_hull_meV_per_atom": 166, "magnetic_order": "none"}, "notes_on_the_results": {"notes": ["By Löwdin's projections, N's p orbital along the axis of Vzz holds 1.58 electrons, and the two across it 1.23 each on average. These counts move charge from anions to cations, so they compare only between sites with like neighbours, and to about 0.03 electron. In our tests such counts followed large changes of a gradient, but not always those of about 10%.", "The remaining notes are on the crystal's structure and ground state.", "Its volume ends 7% smaller than in the measured structure from which it began. The calculation leaves out thermal and zero-point expansion."]}, "run_times": {"this_property": ["r²SCAN+rVV10 single point with electric field gradients (46 atoms, 96 k-points): 22 s on 16 vCPUs (Intel Xeon).", "r²SCAN+rVV10 single point (46 atoms, 96 k-points): 15 s on 16 vCPUs (AMD EPYC).", "Together these used 9.9 vCPU-minutes."]}}